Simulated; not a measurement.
{"formula": "Cs4(SH)2Se", "space_group": "I4/mmm", "property": "band gap", "method": {"name": "HSE06, without phonons or spin–orbit coupling, but for the values that name the coupling", "program": "dft", "known_error": "In our tests on 150 semiconductors to which it gave 1 to 4 eV, HSE06 missed the measured gap by 0.3 eV on average, and was up to about 1 eV too narrow in ionic ones."}, "notes": ["Coordinates of k are in the reciprocal axes of the conventional cell."], "structure": {"cell": {"a": 6.15, "c": 15.888}, "sites": [["Cs", "8g", 0, 0.5, 0.1301], ["H", "4e", 0, 0, 0.1753], ["Se", "2a", 0, 0, 0], ["S", "4e", 0, 0, 0.2612]], "relaxed_in": "r²SCAN+rVV10", "starting_structure": "a calculated one from the Alexandria database"}, "values": {"band_gap_eV": 2.89, "gap_type": "indirect", "valence_top_at": "zone-boundary point k = (0.5, 0.5, 0)", "conduction_bottom_at": "Γ", "least_direct_gap_eV": 3.1, "least_direct_gap_at": "Γ", "band_gap_with_spin_orbit_eV": 2.86}, "ground_state": {"method": "r²SCAN+rVV10", "program": "dft", "energy_above_hull_meV_per_atom": 29, "band_gap_eV": 2.22, "magnetic_order": "none"}, "notes_on_the_results": {"notes": ["The gap with spin–orbit coupling is HSE06's, less the 0.03 eV that the coupling takes from the gap in r²SCAN on this structure."]}, "run_times": {"this_property": ["HSE06 single point with band energies (9 atoms, 32 k-points, bands at 3 k-points): 7 s on 16 vCPUs (AMD EPYC).", "r²SCAN single point, 2 runs (9 atoms): 8 s (147 k-points) and 11 s (32 k-points) on 4 vCPUs (Intel Xeon).", "r²SCAN single point with band energies, 2 runs (9 atoms, 32 k-points): 10 s (bands at 18 k-points) and 14 s (bands at 40 k-points) on 4 vCPUs (Intel Xeon).", "r²SCAN+SOC single point with band energies (9 atoms, 32 k-points, with a search for the band edges over many further k-points): 14 s on 16 vCPUs (Intel Xeon).", "Together these used 8.5 vCPU-minutes.", "Of these, the runs added for a study of the band edges with spin–orbit coupling (methods run: r²SCAN, r²SCAN+SOC) used 6.6 vCPU-minutes.", "A calculation may also rest on runs that weren't added for it."]}}